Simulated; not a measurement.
{"formula": "Y2RhPd", "space_group": "P4/mmm", "property": "plasma frequency and Fermi velocity", "method": {"name": "r²SCAN", "program": "The DFT code and BoltzTraP2 26.3.1", "known_error": "In our tests on 28 metals, its plasma frequencies missed the measured ones by 13% in the median and were mostly too high, most of all in the magnets Fe and FeSn, at 1.7 and 2.6 times the measured."}, "notes": ["BoltzTraP2 interpolated the bands from 550 irreducible k-points. The sums over the Fermi surface are at 300 K, without spin–orbit coupling. The plasma frequency is Drude's, unscreened. All electrons are taken to have one mean free path λ, which isn't calculated. Correlations that make electrons heavier are left out."], "caution": "The crystal's structure or ground state is in some doubt; see the notes after the results.", "values": {"plasma_frequency_eV": 5.57, "rms_fermi_velocity_1e5_m_per_s": 6.27, "resistivity_times_mean_free_path_1e-16_ohm_m2": 11.1, "lowest_plasma_frequency_eV": 5.43, "highest_plasma_frequency_eV": 5.84, "resistivity_times_mean_free_path_along_best_axis_1e-16_ohm_m2": 10.8, "resistivity_times_mean_free_path_along_worst_axis_1e-16_ohm_m2": 11.3}, "structure": {"cell": {"a": 3.441, "c": 6.981}, "sites": [["Y", "2g", 0, 0, 0.2429], ["Rh", "1c", 0.5, 0.5, 0], ["Pd", "1d", 0.5, 0.5, 0.5]], "relaxed_in": "r²SCAN", "starting_structure": "a calculated one from the Alexandria database"}, "ground_state": {"method": "r²SCAN", "program": "dft", "energy_above_hull_meV_per_atom": 14, "magnetic_order": "none"}, "notes_on_the_results": {"notes": ["The plasma frequency is 5.43 eV in the ab plane and 5.84 along c, with a root mean square of 5.57. On their own k-mesh, these sums have 0.62 states per eV and atom at the Fermi level.", "The resistivity times λ is 11.3 × 10⁻¹⁶ Ω m² in the ab plane and 10.8 along c, with a harmonic mean of 11.1.", "The remaining notes are on the crystal's structure and ground state.", "Learned potentials relaxed some other structures of this formula and put them higher, and DFT didn't calculate them, so one may still be lower."]}, "run_times": {"this_property": ["r²SCAN single point with band energies, 5 runs (4 atoms, 512 k-points): from 12 s (bands at 105 k-points) to 18 s (bands at 550 k-points) on 4 vCPUs (AMD EPYC), summing to 79 s.", "BoltzTraP2, band interpolation and Boltzmann transport, 3 runs (4 atoms): from 11 s (4 bands, 105 irreducible k-points) to 13 s (5 bands, 234 irreducible k-points) on 4 vCPUs (Intel Xeon), summing to 36 s.", "Together these used 7.7 vCPU-minutes."]}}